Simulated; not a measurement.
{"material": "amorphous Zr₈₄Ti₁₆ oxide", "family": "amorphous high-κ oxides", "design": {"base": "Zr", "second": "Ti", "second_percent": 16, "third": null, "third_percent": 0, "fourth": null, "fourth_percent": 0, "nitrogen": 0}, "nominal_atomic_percent": {"O": 66.67, "Ti": 5.33, "Zr": 28.0}, "method": "One cell of this glass, which learned potentials quenched from the melt and DFT then relaxed. One cell's values scatter about the glass's. Springs kept the hot anions from pairing. So fast a quench leaves more disorder than a real glass has, and the composition may really crystallise or unmix. VASP then calculated the cells in r²SCAN+rVV10 at one k-point, without spin. A cell counts as relaxed if no force is over 0.15 eV/Å. A learned potential proposes how the ions follow a strain or a field, and directions in which it slides are pinned. That can leave one cell's modulus a fifth too high. The moduli are Voigt's averages, an upper bound. Neighbours are counted within 1.32 times the cation's usual distance to its three nearest anions, and their means are over the cations. The mean bond length averages each kind of bond's median. The formation energy is from the elements' crystals and molecules, whose runs had their own cutoff and k-meshes, with no correction. The electrons' responses are plain r²SCAN's. The spectrum is of independent electrons on a finer mesh, with the empty bands raised by HSE06's shift. Tauc's line is fitted where α is 30,000 to 200,000 per cm, and no gap is given where it ends well below the cells' lowest transitions. The index is at 633 nm, from ε∞ in a finite field, with that spectrum's dispersion.", "check_against_measurements": {"summary": "Against measurements on dense films and bulk glasses of oxides and oxynitrides, this method's mean error, and its root-mean-square error in a change, were: density 1% low and 5% (45 cases); Young's modulus 18% low and 21% (29 cases); index 1% high and 3% (34 cases); dielectric constant κ 3% low and 37% (76 cases); Tauc gap 13% low and 23% (31 cases, and 1 with no value). Over amorphous materials of all sorts, they were 1% high and 2% for 50 bond lengths, and 1% high and 13% for 53 coordination numbers. No formation energy or thermal conductivity was compared.", "properties": {"density": {"bar": "met", "least_change_taken_as_resolved": "12%"}, "Young's modulus": {"bar": "missed, with an error in a change of 21% (23% among films), against a bar of 11% and 64% for predicting no change", "least_change_taken_as_resolved": "26%"}, "refractive index": {"bar": "missed, with an error in a change of 4.1% among films, against a bar of 3.5% and 19% for predicting no change", "least_change_taken_as_resolved": "7%"}, "dielectric constant κ": {"bar": "missed, with an error in a change of 37% (45% among films), against a bar of 15% and 90% for predicting no change", "least_change_taken_as_resolved": "57%"}, "Tauc gap": {"bar": "missed, with an error in a change of 23%, against a bar of 9% and 39% for predicting no change", "least_change_taken_as_resolved": "26%"}, "mean bond length": {"bar": "missed, with an error in a change of 2.7% among films, against a bar of 2% and 22% for predicting no change", "least_change_taken_as_resolved": "4%"}, "mean coordination number": {"bar": "missed, with an error in a change of 13% (15% among films), against a bar of 10% and 69% for predicting no change", "least_change_taken_as_resolved": "17%"}}}, "known_limit": "In the comparison with measurements, five of nine films with much La or Zr had a calculated κ of 1.6 to 1.8 times the measured one, though two of LaLuO₃ had a third too little. So a rise in κ that comes from adding either may not be real.", "atoms_in_the_cell": {"O": 66, "Ti": 5, "Zr": 28}, "density_g_per_cm3": 5.419, "youngs_modulus_gpa": 151.187, "mean_coordination": 6.576, "mean_bond_length_angstrom": 2.107, "formation_energy_ev_per_atom": -3.635, "static_dielectric_constant": 24.433, "refractive_index": 2.245, "tauc_gap_ev": 4.647, "bulk_modulus_gpa": 153.936, "shear_modulus_gpa": 56.569, "electronic_dielectric_constant": 4.855, "hse06_gap_between_levels_at_gamma_ev": 4.679, "failures": [], "structure_from_the_learned_potential": {"cubic_cell_side_angstrom": 10.575, "positions_angstrom": {"O": [[4.451, 1.761, 2.534], [7.535, 1.35, 1.539], [4.991, 10.142, 5.581], [8.771, 4.923, 6.848], [6.088, 0.327, 8.094], [6.594, 3.722, 1.749], [1.318, 8.17, 8.329], [0.536, 7.405, 0.268], [1.009, 1.284, 6.925], [1.07, 5.547, 8.952], [0.363, 2.892, 5.013], [8.55, 0.886, 9.912], [3.386, 10.479, 8.708], [2.454, 3.302, 2.002], [0.212, 4.911, 3.212], [3.231, 4.491, 10.542], [8.243, 8.192, 10.265], [4.856, 9.368, 2.196], [3.442, 1.888, 0.037], [8.569, 4.836, 10.401], [8.682, 6.3, 1.917], [4.658, 7.163, 4.467], [0.023, 2.99, 9.045], [9.573, 6.949, 8.068], [2.552, 1.339, 4.397], [6.458, 0.756, 3.796], [0.612, 9.632, 5.712], [5.593, 7.74, 7.167], [0.657, 0.155, 2.99], [5.638, 3.386, 4.469], [0.693, 4.698, 0.623], [7.297, 8.6, 5.158], [3.664, 5.474, 6.643], [6.318, 5.514, 6.124], [2.728, 4.232, 4.646], [5.51, 5.466, 10.431], [8.999, 0.823, 6.367], [1.002, 6.597, 5.378], [4.238, 5.165, 2.753], [0.137, 10.291, 8.718], [2.645, 2.947, 8.37], [3.915, 2.01, 6.511], [10.242, 9.662, 0.741], [2.494, 8.556, 3.463], [6.573, 1.774, 6.021], [5.792, 0.15, 0.258], [5.45, 3.74, 7.845], [7.866, 9.476, 2.327], [5.629, 8.332, 9.992], [8.151, 3.003, 8.377], [6.327, 7.117, 2.198], [0.803, 4.59, 6.8], [10.377, 8.183, 3.329], [8.026, 9.13, 7.708], [8.335, 3.766, 4.684], [3.402, 6.671, 8.829], [9.11, 3.121, 1.725], [2.452, 10.181, 1.115], [9.066, 1.254, 3.615], [2.204, 6.417, 2.137], [2.823, 8.377, 6.321], [3.251, 7.914, 0.655], [7.135, 6.244, 8.606], [5.742, 2.708, 10.114], [0.737, 1.737, 0.935], [8.814, 6.583, 4.953]], "Ti": [[9.766, 4.811, 1.58], [6.362, 10.469, 2.146], [2.123, 4.774, 2.971], [4.603, 8.395, 5.855], [1.141, 8.243, 4.645]], "Zr": [[4.464, 1.953, 8.586], [10.1, 8.453, 9.432], [2.377, 1.244, 2.29], [2.24, 6.239, 10.478], [1.81, 9.925, 7.506], [4.631, 3.505, 1.165], [1.153, 8.692, 1.747], [1.738, 3.063, 10.25], [7.805, 7.097, 6.793], [1.949, 6.403, 7.292], [4.088, 9.673, 10.547], [7.443, 2.616, 3.311], [9.673, 1.397, 8.216], [10.079, 4.87, 5.176], [2.074, 2.956, 6.32], [4.668, 1.474, 4.688], [7.095, 10.414, 6.281], [7.649, 2.822, 10.546], [4.259, 7.394, 2.445], [7.112, 6.538, 0.297], [5.172, 5.77, 8.309], [9.638, 0.774, 1.637], [7.02, 9.701, 9.478], [7.107, 3.613, 6.569], [0.018, 0.932, 4.887], [4.658, 5.108, 4.857], [8.172, 7.717, 3.359], [9.695, 4.88, 8.619]]}}, "structure_relaxed_by_dft": {"cubic_cell_side_angstrom": 10.566, "positions_angstrom": {"O": [[4.452, 1.765, 2.532], [7.501, 1.365, 1.544], [4.985, 10.119, 5.565], [8.751, 4.928, 6.836], [6.092, 0.336, 8.077], [6.608, 3.74, 1.754], [1.343, 8.168, 8.384], [0.521, 7.373, 0.291], [1.007, 1.295, 6.929], [1.08, 5.529, 8.962], [0.369, 2.897, 5.016], [8.553, 0.897, 9.932], [3.388, 10.477, 8.687], [2.44, 3.288, 2.009], [0.201, 4.901, 3.212], [3.229, 4.487, 10.556], [8.228, 8.171, 10.248], [4.855, 9.367, 2.185], [3.433, 1.862, 0.055], [8.576, 4.833, 10.385], [8.679, 6.291, 1.907], [4.647, 7.16, 4.471], [0.019, 2.985, 9.056], [9.597, 6.938, 8.041], [2.531, 1.326, 4.391], [6.453, 0.746, 3.794], [0.601, 9.629, 5.72], [5.587, 7.738, 7.133], [0.654, 0.128, 2.976], [5.627, 3.381, 4.466], [0.708, 4.687, 0.648], [7.354, 8.621, 5.133], [3.639, 5.446, 6.642], [6.314, 5.513, 6.109], [2.721, 4.235, 4.629], [5.513, 5.456, 10.409], [9.0, 0.825, 6.352], [0.994, 6.59, 5.378], [4.254, 5.161, 2.744], [0.118, 10.28, 8.701], [2.65, 2.945, 8.374], [3.914, 2.015, 6.502], [10.242, 9.643, 0.726], [2.492, 8.547, 3.474], [6.564, 1.767, 6.0], [5.782, 0.156, 0.243], [5.446, 3.738, 7.83], [7.878, 9.491, 2.289], [5.601, 8.338, 9.946], [8.142, 2.992, 8.359], [6.337, 7.134, 2.19], [0.786, 4.585, 6.815], [10.364, 8.17, 3.341], [8.028, 9.12, 7.702], [8.327, 3.761, 4.685], [3.409, 6.662, 8.827], [9.111, 3.104, 1.705], [2.435, 10.158, 1.105], [9.067, 1.268, 3.605], [2.2, 6.416, 2.151], [2.781, 8.36, 6.328], [3.254, 7.906, 0.662], [7.136, 6.249, 8.59], [5.726, 2.721, 10.109], [0.736, 1.717, 0.927], [8.797, 6.561, 4.926]], "Ti": [[9.754, 4.8, 1.57], [6.36, 10.467, 2.136], [2.094, 4.768, 2.963], [4.556, 8.39, 5.86], [1.137, 8.236, 4.653]], "Zr": [[4.466, 1.945, 8.58], [10.097, 8.448, 9.444], [2.371, 1.232, 2.273], [2.242, 6.24, 10.476], [1.794, 9.925, 7.513], [4.626, 3.516, 1.181], [1.148, 8.676, 1.758], [1.741, 3.053, 10.249], [7.816, 7.089, 6.775], [1.936, 6.404, 7.304], [4.074, 9.676, 10.529], [7.432, 2.615, 3.316], [9.662, 1.401, 8.208], [10.062, 4.858, 5.176], [2.077, 2.973, 6.325], [4.657, 1.463, 4.685], [7.107, 10.403, 6.26], [7.636, 2.826, 10.539], [4.263, 7.394, 2.446], [7.126, 6.515, 0.294], [5.17, 5.768, 8.297], [9.614, 0.765, 1.624], [7.007, 9.689, 9.469], [7.098, 3.607, 6.565], [0.035, 0.936, 4.873], [4.651, 5.104, 4.853], [8.175, 7.718, 3.346], [9.699, 4.875, 8.598]]}}, "run_times": ["melt and quench on the learned potential PET-MAD-S 1.6 (with VASP's single points, to correct its pressure), 6 runs (99 to 102 atoms): 6,944 to 9,724 s each on 4 vCPUs (AMD EPYC).", "r²SCAN+rVV10 relaxation in VASP, 6 runs (99 to 102 atoms): 445 to 1,026 s each on 16 vCPUs (AMD EPYC, Intel Xeon).", "r²SCAN response to a field in VASP, 4 runs (99 to 102 atoms): 1,269 to 2,412 s each on 16 vCPUs (AMD EPYC, Intel Xeon).", "r²SCAN+rVV10 force constants in VASP, 4 runs (99 to 102 atoms): 513 to 1,324 s each on 16 vCPUs (AMD EPYC, Intel Xeon).", "r²SCAN+rVV10 elastic constants in VASP, 6 runs (99 to 102 atoms): 853 to 1,473 s each on 16 vCPUs (AMD EPYC, Intel Xeon).", "HSE06 levels in VASP, 4 runs (99 to 102 atoms): 296 to 353 s each on 16 vCPUs (AMD EPYC).", "r²SCAN optical spectrum in VASP, 4 runs (99 to 102 atoms): 637 to 1,588 s each on 16 vCPUs (AMD EPYC, Intel Xeon)."]}